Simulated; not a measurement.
{"formula": "LaSbOSe2", "space_group": "P4/nmm", "property": "plasma frequency and Fermi velocity", "method": {"name": "r²SCAN+rVV10", "program": "The DFT code and BoltzTraP2 26.3.1", "known_error": "In our tests on 28 metals, its plasma frequencies missed the measured ones by 13% in the median and were mostly too high, most of all in the magnets Fe and FeSn, at 1.7 and 2.6 times the measured."}, "notes": ["The remaining notes are on the crystal's structure and ground state.", "The ground state's two gaps alone don't show whether spin–orbit coupling has inverted the bands."], "caution": "Some of these results are doubtful; see the notes after them.", "values": {"plasma_frequency_eV": null, "rms_fermi_velocity_1e5_m_per_s": null, "resistivity_times_mean_free_path_1e-16_ohm_m2": null}, "structure": {"origin_choice": 2, "cell": {"a": 4.074, "c": 14.41}, "sites": [["La", "2c", 0.25, 0.25, 0.0857], ["Sb", "2c", 0.25, 0.25, 0.632], ["O", "2a", 0.75, 0.25, 0], ["Se", "2c", 0.25, 0.25, 0.3903], ["Se", "2c", 0.25, 0.25, 0.8077]], "relaxed_in": "r²SCAN+rVV10", "starting_structure": "a calculated one, made by putting other elements into a structure from the Materials Project or the Crystallography Open Database and relaxing it with the learned potential PET-OMat"}, "ground_state": {"method": "r²SCAN+rVV10", "program": "dft", "energy_above_hull_meV_per_atom": 0, "magnetic_order": "none"}, "notes_on_the_results": {"notes": ["BoltzTraP2 interpolated the bands from 10659 irreducible k-points. The sums over the Fermi surface are at 300 K, without spin–orbit coupling. The plasma frequency is Drude's, unscreened. All electrons are taken to have one mean free path λ, which isn't calculated. Correlations that make electrons heavier are left out. The figures below failed a check, so they are only a guide, and aren't given as values.", "The plasma frequency is 0.49 eV in the ab plane and 0.03 along c, with a root mean square of 0.40. The root-mean-square velocity is 5.55 × 10⁵ m/s. On their own k-mesh, these sums have 0.005 states per eV and atom at the Fermi level.", "The resistivity times λ is 1300 × 10⁻¹⁶ Ω m² in the ab plane and over 100000 along c, with a harmonic mean of 1900. A product of over 999 isn't given as a value, since it is only rough, and the k-mesh's noise can make it far too low.", "With under 0.02 states per eV and atom at the Fermi level the sums are unsure, since the k-meshes may miss or misjudge such small pockets of carriers. The valence and conduction bands overlap by next to nothing, if at all, so the number of carriers depends strongly on the temperature.", "These figures aren't quite converged: between the two densest k-meshes that were used, the lowest, the middle and the highest plasma frequency differ by 0.01, 0.03 and 0.03 eV, and their root mean square by 6%.", "A plasma frequency under 0.2 eV may be mostly the k-mesh's noise.", "The remaining notes are on the crystal's structure and ground state.", "The ground state's bands, in r²SCAN+rVV10, touch or overlap only slightly, and that functional can close a real gap."]}, "run_times": {"this_property": ["r²SCAN+rVV10 single point with band energies (10 atoms, 128 k-points, bands at 44 k-points): 22 s on 4 vCPUs (AMD EPYC).", "r²SCAN+rVV10 single point with band energies, 20 runs (10 atoms, 128 k-points): from 9 s (bands at 98 k-points) to 60 s (bands at 1,523 k-points) on 16 vCPUs (AMD EPYC), summing to 11 min.", "BoltzTraP2, band interpolation and Boltzmann transport, 5 runs (10 atoms, 6 bands): from 3 s (44 irreducible k-points) to 20 s (1,445 irreducible k-points) on 4 vCPUs (AMD EPYC), summing to 37 s.", "BoltzTraP2, band interpolation and Boltzmann transport, 2 runs (10 atoms, 6 bands): 92 s (3,927 irreducible k-points) and 14 min (10,659 irreducible k-points) on 32 vCPUs (AMD EPYC).", "Together these used 11 vCPU-hours."]}}